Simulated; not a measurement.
{"formula": "Sr6Al7O16F", "space_group": "I-42d", "property": "point defect", "of": {"defect": "S on F's site"}, "method": {"name": "r²SCAN supercell at one k-point, searched from several starting structures in PBEsol, corrected for its size, and set against HSE06's band edges", "program": "VASP 6.6.1, with our DFT code for the band edges and the permittivity, and pydefect 0.10.1 for the correction", "known_error": "Twenty-four acceptors' levels were 0.26 eV from measured ones on average, and mostly too deep; formation energies were 0.5 eV off for Schottky and Frenkel pairs, nearly all in halides, and a like calculation of neutral oxygen vacancies was 0.8 eV off."}, "notes": ["Charges from +3 to −1 were calculated, in a supercell of 60 atoms whose images lie 10.7 Å apart. There, at one mean-value k-point, away from Γ, VASP relaxed 18 defect structures with PBEsol, and then, with r²SCAN, the best at each charge that the defect held. A relaxation stops, often at its first step in the second functional, once it is predicted to gain under 4 meV more in the first or 8 meV in the second, and that gain is counted. One that runs out of steps may have up to 50 meV left. The size correction (after Kumagai and Oba) uses a static permittivity of 9.0 to 9.4 by axis.", "Only the nearest neighbours are listed, so longer bonds may be left out.", "The remaining notes are on the crystal's structure and ground state.", "The gap in r²SCAN is typically 20 to 30% too narrow, by our tests."], "caution": "Some of these results are doubtful; see the notes after them.", "values": {"stable_charges": null, "transition_levels": null, "formation_energy_with_fermi_level_at_valence_band_top_eV": null, "formation_energy_with_fermi_level_in_mid_gap_eV": null}, "structure": {"cell": {"a": 12.376, "c": 12.187}, "sites": [["Sr", "8c", 0, 0, 0.2993], ["Sr", "8d", 0.1057, 0.25, 0.125], ["Sr", "8d", 0.6403, 0.25, 0.125], ["Al", "4a", 0, 0, 0], ["Al", "8d", 0.3731, 0.25, 0.125], ["Al", "16e", 0.0163, 0.7301, 0.392], ["O", "16e", 0.0378, 0.2021, 0.7262], ["O", "16e", 0.048, 0.6021, 0.3373], ["O", "16e", 0.0669, 0.1907, 0.3119], ["O", "16e", 0.1474, 0.7153, 0.8309], ["F", "4b", 0, 0, 0.5]], "relaxed_in": "r²SCAN", "starting_structure": "a guess, made by putting other elements into another crystal's structure, and relaxing or resizing it with learned potentials"}, "ground_state": {"method": "r²SCAN", "program": "our DFT code", "energy_above_hull_meV_per_atom": 1, "magnetic_order": "none"}, "notes_on_the_results": {"notes": ["The band edges are HSE06's, by our DFT code, 5.3 eV apart. Aligned by the mean electrostatic potential, HSE06's valence-band top lies 0.79 eV below r²SCAN's, and its conduction-band bottom 0.30 eV above r²SCAN's, whose gap is 4.17 eV with the supercell's settings. Unless it is said below, a deep level stays put while those edges move, so its depth changes by that edge's shift.", "The defect's levels aren't settled, since at a charge of +3 the whole cell rearranged. Started from the same rearrangement, the perfect supercell gains nothing that matters in PBEsol, so the rearrangement is the defect's own, and reaches too far for this cell.", "The study goes on without counting those runs of the defect, so none of the numbers below is settled. That leaves no calculated state at a charge of +3, though one there may be stable. It may lie far lower, so any formation energy below may be far too high, and any charge beyond those that were calculated is a guess. As the Fermi level rises through the gap, the defect's charge goes from +2 to +1, then 0, then −1. (+2/+1) lies 1.29 eV above the valence-band top and 3.98 eV below the conduction-band bottom. (+1/0) lies 2.03 eV above the valence-band top and 3.23 eV below the conduction-band bottom. (0/−1) lies 2.95 eV above the valence-band top and 2.31 eV below the conduction-band bottom. A missing state could only deepen the acceptor level.", "At a charge of −1, it has 2 Sr at 2.74 Å, where F had 2 Sr at 2.45 Å. At a charge of 0, with one unpaired electron and 80% of the atoms' spin on one S, it has 2 Sr at 2.80 to 2.85 Å and 3 O at 3.35 to 3.40 Å, where F had 2 Sr at 2.45 Å and 3 O at 3.38 Å. At a charge of +1, it has 1 O at 1.80 Å, where F had 2 Sr at 2.45 Å (of which 2 Sr are now 2.86 to 3.05 Å away), and lies 1.0 Å off the site. At a charge of +2, with one unpaired electron and 74% of the atoms' spin on one S and one O, it has 1 O at 1.70 Å, where F had 2 Sr at 2.45 Å (of which 2 Sr are now 3.01 to 3.11 Å away), and lies 1.2 Å off the site.", "Formation energy, not settled: 1.60 eV with the Fermi level in mid-gap (−1.71 eV at the valence-band top and −0.71 eV at the conduction-band bottom), under the conditions of growth that favour the defect most, with chemical potentials, counted from the elements at 0 K, of −1.28 eV for S and −4.57 eV for F, in equilibrium with solid Sr₃Al₄O₉ (structure by analogy), solid Sr₂Al₃O₆F (structure by analogy), solid Sr₃AlO₄F from the Materials Project, solid SrS from the Materials Project and solid SrSO₄ from the Materials Project. Where the energy is below zero, the defect would form until it had moved the Fermi level.", "At a charge of −1 the defect can capture a hole from the valence-band top, which frees 2.95 eV. Its luminescence isn't settled, since its levels aren't, so these numbers are only for information. The atoms then move, by 3.7 amu^½ Å in mass-weighted distance, and give 1.04 eV to phonons, so the emission peaks at 1.91 eV. Of that relaxation, 0.52 eV is the correction for the cell's size, mostly for the ions' polarisation beyond it. The motion and its forces are only those within the cell. By the forces that set off that motion, the phonons' mean energy is 48 meV, and so the Huang–Rhys factor is 22. That makes the band 0.52 eV wide at half its height in the cold, and 0.61 eV at 300 K. The two states' parabolas cross 0.88 eV up, which is the classical barrier to capture without light. Any error in HSE06's gap passes into these energies.", "At a charge of +3 at least one starting structure didn't settle, or rearranged the whole cell, and is left out.", "These further numbers aren't settled. A state at a charge of +3 isn't counted, since the whole cell rearranged. If it is counted, then by r²SCAN's own states, at +3, +2, +1, 0 and −1, (+3/+1) lies 1.69 eV above the valence-band top."]}, "run_times": {"this_property": ["Our DFT code, r²SCAN single point (60 atoms, 16 k-points): 46 s on 4 vCPUs (Intel Xeon).", "Our DFT code, HSE06 single point (60 atoms, 2×2×2 k-mesh): 3.4 min on 32 vCPUs (Intel Xeon).", "Our DFT code, r²SCAN single point with band energies (60 atoms, 3×3×3 k-mesh, bands at 4 k-points): 20 s on 16 vCPUs (Intel Xeon).", "Our DFT code, r²SCAN DFPT Γ-point phonons, permittivity and Born charges with their ground state (60 atoms, 16 k-points, further k-points of its own for the field's response): 4.0 min on 16 vCPUs (Intel Xeon).", "pydefect, finite-size charge corrections, 19 runs: 1 to 4 s each on 4 vCPUs, summing to 46 s.", "Its runs, timed or not, include those on the perfect crystal, and any on an element, but not those behind its hull of competing phases."]}}